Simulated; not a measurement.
{"formula": "Ba(BrO3)2·H2O", "space_group": "C2/c", "property": "effective masses", "method": {"name": "r²SCAN without spin–orbit coupling or phonons, as the bare bands' conductivity masses, averaged over each edge's carriers at 300 K", "program": "The DFT code and BoltzTraP2 26.3.1", "known_error": "We have no test on bands as narrow as its holes', whose masses depend strongly on the functional, and whose real carriers often hop as small polarons, while in our tests the electrons' masses of 12 semiconductors were 8% off HSE06's."}, "notes": ["A carrier's mass is the harmonic mean over directions.", "The distance to the next band is the least at one k-point, among the states within 0.1 eV of the edge.", "Values are capped at 50 mₑ. A heavier mass is only rough, and the interpolation's noise can make it far too light.", "Coordinates of k are in the reciprocal axes of the conventional cell.", "The remaining notes are on the crystal's structure and ground state.", "The gap in r²SCAN is typically 20 to 30% too narrow, by our tests."], "structure": {"cell": {"a": 12.872, "b": 7.937, "c": 9.061, "beta": 131.64}, "sites": [["Ba", "4e", 0, 0.1404, 0.25], ["H", "8f", 0.0373, 0.2703, 0.8631], ["Br", "8f", 0.1909, 0.4716, 0.6916], ["O", "4e", 0, 0.8003, 0.25], ["O", "8f", 0.1011, 0.3485, 0.105], ["O", "8f", 0.1459, 0.0313, 0.6319], ["O", "8f", 0.189, 0.408, 0.5148]], "relaxed_in": "r²SCAN", "starting_structure": "a measured one from the Crystallography Open Database"}, "values": {"electron_mass_mₑ": 1.5, "electron_masses_by_direction_mₑ": {"at 16° from c": 0.83, "at 16° from the normal to the bc plane": 1.5, "along b": 14}, "electron_density_of_states_mass_mₑ": 3.2, "effective_density_of_conduction_states_at_300_K_per_cm3": 1.4e+20, "conduction_bottom_at": "zone-boundary point k = (0.5, 0.5, 0)", "distance_to_the_next_conduction_band_eV": 0.23, "hole_mass_mₑ": 5.3, "hole_masses_by_direction_mₑ": {"along a": 2.3, "along b": 8.3, "normal to the ab plane": "over 50"}, "hole_density_of_states_mass_mₑ": 11, "effective_density_of_valence_states_at_300_K_per_cm3": 9.3e+20, "valence_top_at": "zone-boundary point k = (1, 0, 0)", "distance_to_the_next_valence_band_eV": 0.0}, "ground_state": {"method": "r²SCAN", "program": "dft", "energy_above_hull_meV_per_atom": 98, "magnetic_order": "none"}, "notes_on_the_results": {"notes": ["Holes, whose edge lies at the zone-boundary point k = (1, 0, 0): 2.34 mₑ along a, 8.27 along b and 61 normal to the ab plane, with a harmonic mean of 5.32. Their density-of-states mass, with all bands and valleys, is 11.2 mₑ. At the edge's own wavevector, the next band lies 0.03 eV lower. Among the states within 0.1 eV of the edge, that vertical distance falls to zero."]}, "run_times": {"this_property": ["r²SCAN single point with band energies, 5 runs (24 atoms, 3×3×3 k-mesh): from 9 s (bands at 48 k-points) to 28 s (bands at 320 k-points) on 16 vCPUs (AMD EPYC), summing to 92 s.", "r²SCAN single point with band energies (24 atoms, 3×3×3 k-mesh, bands at 1 k-point): 14 s on 4 vCPUs (AMD EPYC).", "BoltzTraP2, band interpolation and Boltzmann transport (24 atoms, 11 bands, 561 irreducible k-points): 7 s on 4 vCPUs (Intel Xeon).", "Together these used 26 vCPU-minutes."]}}